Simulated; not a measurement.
{"formula": "Sc5RuIn4", "space_group": "P4/mmm", "property": "magnetic ordering temperature, exchange couplings and magnons", "method": {"name": "r²SCAN linear response, with a classical Monte Carlo", "program": "The DFT code and UppASD 6.0.2"}, "notes": ["The spins are turned slightly, with all the electrons free to relax, and the energy is mapped on E = −Σ J e·e over pairs of unit vectors, so a positive J favours parallel spins.", "The model leaves out anisotropy, which can hold a collinear order against a small gain.", "The Curie–Weiss temperature is much rougher than an ordering temperature, and can have the wrong sign where couplings compete.", "A coupling's neighbours are the number of such pairs that an atom of its first site has, on average.", "An element's sites are numbered as they come in the structure.", "The remaining notes are on the crystal's structure and ground state.", "r²SCAN can give a metal moments that are too large, or that the real one lacks, and can choose the wrong order."], "caution": "Some of these results are doubtful; see the notes after them.", "structure": {"cell": {"a": 3.25, "c": 20.067}, "sites": [["Sc", "1a", 0, 0, 0], ["Sc", "2g", 0, 0, 0.212], ["Sc", "2g", 0, 0, 0.4242], ["Ru", "1d", 0.5, 0.5, 0.5], ["In", "2h", 0.5, 0.5, 0.1059], ["In", "2h", 0.5, 0.5, 0.3159]], "relaxed_in": "r²SCAN", "starting_structure": "a calculated one from the Alexandria database"}, "values": {"curie_temperature_K": null, "mean_field_temperature_K": 274, "curie_weiss_temperature_K": 226, "model_keeps_the_order": false, "magnon_bandwidth_meV": null, "mean_spins_with_what_they_induce_μB": {"Sc1": 0.43, "Sc2": 0.34}, "chief_couplings": [{"pair": "Sc1–Sc1", "distance_Å": 3.25, "neighbours": 4, "spins": "parallel", "J_meV": 16.7}, {"pair": "Sc1–Sc1", "distance_Å": 4.6, "neighbours": 4, "spins": "parallel", "J_meV": -2.7}, {"pair": "Sc1–Sc1", "distance_Å": 6.5, "neighbours": 4, "spins": "parallel", "J_meV": 2.4}, {"pair": "Sc2–Sc2", "distance_Å": 3.25, "neighbours": 4, "spins": "parallel", "J_meV": 14.4}, {"pair": "Sc2–Sc2", "distance_Å": 4.6, "neighbours": 4, "spins": "parallel", "J_meV": -2.2}, {"pair": "Sc1–Sc2", "distance_Å": 4.26, "neighbours": 2, "spins": "opposed", "J_meV": 2.8}, {"pair": "Sc1–Sc2", "distance_Å": 5.35, "neighbours": 8, "spins": "opposed", "J_meV": -1.5}, {"pair": "Sc1–Sc2", "distance_Å": 16.14, "neighbours": 8, "spins": "opposed", "J_meV": -0.1}]}, "ground_state": {"method": "r²SCAN", "program": "dft", "energy_above_hull_meV_per_atom": 8, "magnetic_order": "ferrimagnetic", "kind_of_order_is_decided_in_this_method": false}, "notes_on_the_results": {"notes": ["In this calculation it is a metal.", "All of one atom's couplings add up to: Sc1 +75.7, Sc2 +63.0 meV. In such a sum each counts as positive where it favours this order. The model fades them out between 12 and 24 Å, and each sum is of the faded ones, though the chief couplings are given whole. In the model, parallel spins lie 4.8 meV per spin above this order, with the structure held.", "Cooled in UppASD, the model ends in another collinear order, 0.15 meV per spin below this order. That gain is 0.4% of the cooled state's energy. In that state the Sc2–Sc2 pairs at 12.01 Å that are parallel in this order have a mean cosine of −1.00, and the Sc1–Sc2 pairs at 16.14 Å that are opposed in this order have a mean cosine of +1.00.", "In a classical Monte Carlo (UppASD) the cooled state orders at 166 K, against 274 K in mean field. Since that state isn't the collinear order that was calculated, only the mean-field figure, which is nearly the same for both, is given as a value. In one direction its order has next to no stiffness, since its layers or chains are hardly coupled or since couplings cancel, and a lone layer or chain of such spins never quite orders. So the Monte Carlo's figure is only an estimate: the temperature at which the order spreads across the finite sample that was simulated, or across one of its layers. Whether and where the real crystal orders would depend on its anisotropy and on quantum fluctuations, which are left out. In a ferrimagnet the Curie–Weiss temperature describes only the susceptibility far above the transition, and says little about the transition itself.", "The response is on a k-mesh of 675 points, with a smearing of 0.1 eV.", "A metal's distant couplings converge slowly. In our test on 142 metals of up to 16 atoms, by the force theorem, a k-mesh 1.5 times as fine, with the couplings faded out by 36 Å, changed the mean-field temperature by a median 1%. It changed those stiffnesses and magnon speeds that we would give as values by a median 3%, and one in ten by over 14%, and it reversed the order's stability against small turns in 9 of the metals.", "The remaining notes are on the crystal's structure and ground state.", "The magnetic order is undecided, since the lowest states are too close to rank with confidence."]}, "run_times": {"this_property": ["r²SCAN single point (10 atoms, 64 k-points, spin-polarised, light settings): 12 s on 4 vCPUs (AMD EPYC).", "r²SCAN single point with exchange couplings (10 atoms, 675 k-points, spin-polarised): 6.4 min on 16 vCPUs (Intel Xeon).", "UppASD, classical Heisenberg Monte Carlo temperature scan with the model's ground state (3 spins and 1,225 couplings per cell, supercells of some thousands of spins): 17 min on 2 vCPUs (AMD EPYC).", "Together these used 2.3 vCPU-hours."]}}